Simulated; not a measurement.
{"formula": "Ge8Te7Se", "space_group": "R3m", "property": "point defect", "of": {"defect": "Te on Se's site"}, "method": {"name": "HSE06 supercell at one k-point, with the atoms held where r²SCAN+rVV10 left them after a search in PBEsol, and corrected for its size", "program": "VASP 6.6.1, with our DFT code for the band gap and the permittivities, and pydefect 0.10.1 for the correction", "known_error": "This sort of defect wasn't checked systematically, but donors' levels deeper than 0.1 eV were 0.3 eV from measured ones on average, and anion vacancies' 0.5 eV."}, "notes": ["Charges from +2 to −2 were calculated, in a supercell of 64 atoms whose images lie 12.0 Å apart. There, at one mean-value k-point, away from Γ, VASP relaxed twelve defect structures with PBEsol, and then, with r²SCAN+rVV10, the best at each charge that the defect held. A relaxation stops, often at its first step in the second functional, once it is predicted to gain under 4 meV more in the first or 8 meV in the second, and that gain is counted. One that runs out of steps may have up to 50 meV left. The size correction (after Kumagai and Oba) uses a static permittivity of 32 to 88 by axis, from our DFT code's perturbation theory with r²SCAN. That functional gives this crystal a direct gap of only 0.50 eV, so the permittivity is a rough one, from a coarse k-mesh that avoids the points of high symmetry.", "An electron that might trap itself beside it wasn't sought. Only the nearest neighbours are listed, so longer bonds may be left out."], "caution": "The crystal's structure or ground state is in some doubt; see the notes after the results.", "values": {"host_band_gap_eV": 0.62, "stable_charges": [0], "transition_levels": []}, "structure": {"cell": {"a": 8.284, "c": 21.624}, "sites": [["Ge", "3a", 0, 0, 0], ["Ge", "3a", 0, 0, 0.4993], ["Ge", "9b", 0.1585, 0.8415, 0.8318], ["Ge", "9b", 0.1654, 0.8346, 0.334], ["Te", "3a", 0, 0, 0.2663], ["Te", "9b", 0.1665, 0.8335, 0.0991], ["Te", "9b", 0.1666, 0.8334, 0.5991], ["Se", "3a", 0, 0, 0.7716]], "relaxed_in": "r²SCAN+rVV10", "starting_structure": "an ordered model of a disordered alloy, made by putting other elements into a structure from the Materials Project or the Crystallography Open Database and relaxing it with the learned potential PET-OMat"}, "ground_state": {"method": "r²SCAN+rVV10", "program": "our DFT code", "energy_above_hull_meV_per_atom": 37, "magnetic_order": "none"}, "notes_on_the_results": {"notes": ["VASP then ran HSE06 on one of the defect's structures and on the perfect cell, with the atoms held. Those are the states that were stable in r²SCAN or might become so, and the hybrid hasn't tested any other charge. The valence-band top is the perfect cell's highest level, moved by r²SCAN's step from its k-point to the true top, and the gap of 0.6 eV is HSE06's by our DFT code. These values leave out spin–orbit coupling, which narrows the ground state's gap by 0.08 eV.", "The defect is neutral at every Fermi level, with no level found in the gap. No positive state was found to be stable in the gap. No negative state was found to be stable in the gap.", "Counting from the valence-band top, the study from r²SCAN+rVV10's energies, in the same gap, has no level in the gap.", "At a charge of 0, it has 6 Ge at 2.77 to 3.25 Å, where Se had 6 Ge at 2.62 to 3.30 Å.", "The remaining notes are on the crystal's structure and ground state.", "In r²SCAN+rVV10, a gap as narrow as this crystal's is often half the real one, or less."]}, "run_times": {"this_property": ["Our DFT code, r²SCAN single point (16 atoms, 3×3×3 k-mesh): 13 s on 4 vCPUs (Intel Xeon 6975P-C).", "Our DFT code, r²SCAN single point (16 atoms, 98 k-points): 8 s on 16 vCPUs (AMD EPYC).", "Our DFT code, r²SCAN single point with band energies (16 atoms, 4×4×4 k-mesh, bands at 51 k-points): 17 s on 16 vCPUs (AMD EPYC).", "Our DFT code, r²SCAN single point with band energies, 4 runs (16 atoms, 4×4×4 k-mesh): from 19 s (bands at 4 k-points) to 55 s (bands at 25 k-points) on 4 vCPUs (Intel Xeon), summing to 2.6 min.", "Our DFT code, HSE06 single point with band energies (16 atoms, 50 k-points, bands at 3 k-points): 10 min on 16 vCPUs (Intel Xeon).", "Our DFT code, r²SCAN DFPT permittivity and Born charges with their ground state (16 atoms, 25 k-points): 45 min on 4 vCPUs (Intel Xeon Platinum 8488C).", "Our DFT code, r²SCAN DFPT Γ-point phonons with their ground state (16 atoms, 25 k-points): 39 min on 16 vCPUs (Intel Xeon).", "pydefect, finite-size charge corrections, 11 runs: 2 to 4 s each on 4 vCPUs, summing to 30 s.", "Its runs, timed or not, include those on the perfect crystal, and the semilocal search for the defect's structures."]}}